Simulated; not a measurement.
{"property": "hyperfine couplings of a paramagnetic defect, as ESR and ENDOR would see them", "host": "hexagonal La₂O₃", "formula": "La2O3", "defect": "Ti on a site of La", "symbol": "Ti_La", "charge": 2, "spin_S": "1/2", "method": "Every coupling is calculated by DFT, and not measured, in the plane-wave PAW program VASP 6.6.1 (a patched build), with the tensors as in Szász, Hornos, Marsman and Gali (Phys. Rev. B 88, 075202). Each is under its method's name: the screened hybrid HSE06; DD-PBE0, an unscreened hybrid with a share of 1/ε∞ = 0.225 of exact exchange (with ε∞ from r²SCAN in our DFT code); the meta-GGA r²SCAN; or the GGA PBEsol. With less exact exchange a trapped carrier tends to spread further. The cell has 120 sites, on r²SCAN's lattice from our DFT code, with the Γ point alone, a cutoff of 400 eV and the PAW files La_GW, O and Ti_sv. The starting structure and the spin came from an earlier search over sites, shapes and spins, in r²SCAN and HSE06 in our DFT code. HSE06 relaxed it at that spin, aiming at forces under 0.05 eV/Å. Each method was then made self-consistent at that one structure and spin, from HSE06's orbitals. The contact term includes VASP's perturbative term for the core's polarisation at O and Ti, which VASP finds with a GGA's potential in every method. It leaves out the frozen core's polarisation at La. No quadrupole coupling is given for La, as the field gradient there depends too much on the PAW file or on spin–orbit coupling. The calculation is scalar-relativistic, with no spin–orbit coupling, and so has no g shift and no orbital term. It has no vibrations either. Nuclear spins, moments and abundances are from EasySpin's table, after Stone (IAEA INDC(NDS)-0658 and 0650).", "lab_check": "For nuclei other than transition-metal guests' own, the method passed its check against 73 measured couplings of 45 centres: HSE06's median error in a coupling's size was 7%, with 65 within 30%. DD-PBE0's was 7%, r²SCAN's 10% and PBEsol's 19%. HSE06's median error in 16 measured quadrupole couplings' sizes was 8%, and 58 of 71 centres had the point group of their source's model. Signs weren't checked, and many of the measured values were read from abstracts or from others' tables. Another 8 measured centres have no finished calculation.", "known_error": "In tests in HSE06 on a few centres, the largest coupling of the atom with the most spin changed by up to 7% in a cell twice as large (5 centres, in SiC, AlN, Si₃N₄ and HfO₂), by up to 3% with a higher cutoff and finer grids (9 centres), and by under 1% when relaxed further (10). In the first two of those tests, weaker couplings changed by up to 11% and 6%. All of those were at the Γ point. For five more centres in smaller cells of InGaZnO₄, In₂O₃ and ZnO, three of them at a mean-value point, the higher cutoff and finer grids changed none by over 4%. In narrower gaps the spin reaches further, and the errors are larger: for Se⁺ in Si, in PBEsol, 512 sites on a mesh changed the nearest Si's coupling by about 20%, and a weaker one by over a factor of two. Each PAW file was tested on a few small radicals or free ions, against all-electron X2C in PySCF in the same functional, with the coupling's operator by our own code. Each isotope below has VASP's error in a for the worst test with s-like spin, and for the worst with pure p or d spin, whose a comes from polarisation alone, where there was such a test. Those errors are percentages of the all-electron HSE06 value, and a positive one lies on the side away from zero. With p or d spin, much of r²SCAN's and PBEsol's difference from HSE06 in a is this error in the core's treatment, so b and the atoms' spins compare the functionals more fairly. The field gradients weren't tested in that way. Quadrupole couplings of B, Zn, Ga, Ge and In may be somewhat off. Searching 47 defects again, with three times the random moves, found a state that was over 0.1 eV lower at 5 of their 154 stable charges (3%), all in oxides.", "definitions": "Couplings are for H = S·A·I, with the state's whole spin S, and include the sign of the isotope's magnetic moment. The isotropic part a is the contact term. The axial part b is half of the dipolar principal value of largest size, so an axial tensor has a + 2b along its axis and a − b across it. At g = 2, 28.0 MHz splits a line by 1 mT. Vzz is the electric field gradient's principal value of largest size, and η is |Vxx − Vyy|/|Vzz|. In the methods other than HSE06, b and Vzz are from the principal values whose axes lie nearest to HSE06's. An atom's spin is the net spin, in electrons, of all the space that is nearer to it than to any other atom, so a vacancy's is shared among its neighbours. The parts by angular momentum are those within its PAW sphere, which misses much of a diffuse orbital and can take in some of a neighbour's. Places are in Å from the defect's middle. They and the axes are in the Cartesian frame of the primitive cell below. A small v is a vacancy.", "structure_in_HSE06": {"in_words": "One Ti lies 0.71 Å from a 7-fold site of La, with 4 O at 1.82 to 1.84 Å.", "atoms_as_element_x_y_z_spin": ["Ti 0.00 0.00 0.00 -0.01", "O 0.00 0.01 -1.82 0.00", "O -1.55 0.95 0.22 0.03", "O 1.55 0.94 0.21 0.03", "O 0.00 -1.83 0.17 0.00", "O 0.01 2.38 2.31 0.89", "La 0.00 -2.33 -2.52 0.00", "La 2.02 1.16 -2.52 0.00", "La -2.02 1.16 -2.52 0.00", "O 2.28 -1.27 2.35 0.00", "O -2.28 -1.28 2.35 0.00"]}, "spin_on_all_atoms_by_element": {"HSE06": {"La": -0.01, "O": 1.01, "Ti": -0.01}, "DD-PBE0": {"La": 0.0, "O": 1.01, "Ti": -0.01}, "r²SCAN": {"La": -0.01, "O": 1.02, "Ti": -0.01}, "PBEsol": {"La": -0.01, "O": 1.01, "Ti": -0.01}}, "isotopes": {"⁴⁷Ti": {"I": "5/2", "γ/2π_MHz/T": -2.404, "Q_barn": 0.302, "natural_abundance_percent": 7.44, "tests_on_radicals": {"with pure d spin": {"all_electron_a_in_HSE06_MHz": 54.8, "VASP's_error_percent": {"HSE06": 21, "r²SCAN": -7}}, "with s-like spin": {"all_electron_a_in_HSE06_MHz": -40.1, "VASP's_error_percent": {"HSE06": -18, "r²SCAN": 28, "PBEsol": -20}}, "VASP's_error_in_b_in_HSE06_percent": 6}}, "¹⁷O": {"I": "5/2", "γ/2π_MHz/T": -5.774, "Q_barn": -0.0256, "natural_abundance_percent": 0.038, "tests_on_radicals": {"with s-like spin": {"all_electron_a_in_HSE06_MHz": -275, "VASP's_error_percent": {"HSE06": 3, "r²SCAN": 15, "PBEsol": 6}}, "with pure p spin": {"all_electron_a_in_HSE06_MHz": -58.8, "VASP's_error_percent": {"HSE06": 5, "r²SCAN": 69, "PBEsol": 19}}, "VASP's_error_in_b_in_HSE06_percent": 2}}, "¹³⁹La": {"I": "7/2", "γ/2π_MHz/T": 6.061, "Q_barn": 0.2, "natural_abundance_percent": 99.91, "tests_on_radicals": {"with pure d spin": "none", "with s-like spin": {"all_electron_a_in_HSE06_MHz": 2920, "VASP's_error_percent": {"HSE06": -8, "r²SCAN": -11, "PBEsol": -17}}, "VASP's_error_in_b_in_HSE06_percent": -2}}}, "about_the_shells": "No symmetry was imposed on the runs. The approximate point group has those of the crystal's operations that keep the nearby atoms within 0.07 Å (0.2 Å in a flexible network, if its bonds match), and the main spins and their couplings within 15%, in HSE06 or on a mesh if one was run. Spins and tensors are averaged over it, since the supercell and its k-point often have less symmetry than the defect. Where they split like nuclei by more than that, the group found is too low. A shell is the nuclei of one element that lie about as far from the defect's middle and whose principal values match within about 5% of the largest, by symmetry or by chance. Its values are their mean, and its place, neighbours and axis are those of one of them. Only the defect's own atoms, those with the most spin and the most strongly coupled are given, and none that lies nearly as close to the defect's image in the next cell. The values are for one frozen structure, whose spin can be gathered on fewer atoms than ESR finds. A real centre that hops or tunnels between like distortions shows their average, and one on another of the host's sites may differ.", "approximate_point_group": "Cs", "shells": [{"nucleus": "⁴⁷Ti", "count": 1, "role": "the defect's own", "place_Å": "0.00 0.00 0.00", "from_the_nearest_atom_with_the_most_spin_Å": 3.32, "neighbours": "4 O at 1.82 to 1.84 Å", "spin_on_each_atom": {"HSE06": -0.008, "DD-PBE0": -0.008, "r²SCAN": -0.008, "PBEsol": -0.005}, "spin_in_its_sphere_in_HSE06": {"d": -0.006}, "isotropic_a_MHz": {"HSE06": 0.77, "DD-PBE0": 0.74, "r²SCAN": 0.66, "PBEsol": -0.11}, "core's_part_of_a_in_HSE06_MHz": -0.34, "axial_b_MHz": {"HSE06": -0.09, "DD-PBE0": -0.1, "r²SCAN": -0.14, "PBEsol": -0.2}, "principal_values_in_HSE06_MHz": [0.88, 0.84, 0.58], "axis_of_b_in_HSE06": "0.00 1.00 0.06", "quadrupole_coupling_eQVzz/h_MHz": {"HSE06": 54.6, "DD-PBE0": 54.5, "r²SCAN": 54.9, "PBEsol": 52.9}, "η_in_HSE06": 0.22}, {"nucleus": "¹⁷O", "count": 1, "role": "the one with the most spin in HSE06", "place_Å": "0.01 2.38 2.31", "neighbours": "5 La at 2.67 to 2.81 Å and 4 O at 2.96 to 2.97 Å", "spin_on_each_atom": {"HSE06": 0.89, "DD-PBE0": 0.881, "r²SCAN": 0.808, "PBEsol": 0.592}, "spin_in_its_sphere_in_HSE06": {"s": 0.012, "p": 0.695}, "isotropic_a_MHz": {"HSE06": -40.2, "DD-PBE0": -39.0, "r²SCAN": -88.4, "PBEsol": -20.7}, "core's_part_of_a_in_HSE06_MHz": 109, "axial_b_MHz": {"HSE06": -126, "DD-PBE0": -125, "r²SCAN": -116, "PBEsol": -82.7}, "principal_values_in_HSE06_MHz": [-292, 86.3, 85.6], "axis_of_b_in_HSE06": "0.00 0.58 0.81", "quadrupole_coupling_eQVzz/h_MHz": {"HSE06": -16.0, "DD-PBE0": -15.8, "r²SCAN": -14.4, "PBEsol": -9.76}, "η_in_HSE06": 0.0}, {"nucleus": "¹³⁹La", "count": 1, "place_Å": "0.00 4.62 3.76", "from_the_nearest_atom_with_the_most_spin_Å": 2.67, "neighbours": "7 O at 2.31 to 2.69 Å", "spin_on_each_atom": {"HSE06": 0.012, "DD-PBE0": 0.012, "r²SCAN": 0.011, "PBEsol": 0.01}, "spin_in_its_sphere_in_HSE06": {"s": 0.001, "p": 0.01, "d": -0.002, "f": 0.003}, "isotropic_a_MHz": {"HSE06": -1.93, "DD-PBE0": -5.17, "r²SCAN": 1.56, "PBEsol": -21.7}, "axial_b_MHz": {"HSE06": 27.1, "DD-PBE0": 27.3, "r²SCAN": 29.2, "PBEsol": 24.7}, "principal_values_in_HSE06_MHz": [52.3, -29.1, -28.9], "axis_of_b_in_HSE06": "0.00 0.85 0.53"}, {"nucleus": "¹⁷O", "count": 2, "place_Å": "-1.55 0.95 0.22", "from_the_nearest_atom_with_the_most_spin_Å": 2.97, "neighbours": "1 Ti at 1.83 Å and 3 La at 2.57 to 2.79 Å", "spin_on_each_atom": {"HSE06": 0.029, "DD-PBE0": 0.031, "r²SCAN": 0.039, "PBEsol": 0.043}, "spin_in_its_sphere_in_HSE06": {"s": 0.001, "p": 0.028}, "isotropic_a_MHz": {"HSE06": -5.23, "DD-PBE0": -5.04, "r²SCAN": -6.93, "PBEsol": -3.15}, "core's_part_of_a_in_HSE06_MHz": 4.51, "axial_b_MHz": {"HSE06": -5.38, "DD-PBE0": -5.59, "r²SCAN": -6.74, "PBEsol": -6.77}, "principal_values_in_HSE06_MHz": [-16.0, 0.26, 0.05], "axis_of_b_in_HSE06": "0.59 0.35 0.73", "quadrupole_coupling_eQVzz/h_MHz": {"HSE06": -0.95, "DD-PBE0": -0.98, "r²SCAN": -1.11, "PBEsol": -1.2}, "η_in_HSE06": 0.6}, {"nucleus": "¹³⁹La", "count": 2, "place_Å": "1.99 3.43 0.71", "from_the_nearest_atom_with_the_most_spin_Å": 2.76, "neighbours": "7 O at 2.33 to 2.76 Å", "spin_on_each_atom": {"HSE06": -0.004, "DD-PBE0": -0.004, "r²SCAN": -0.005, "PBEsol": -0.004}, "spin_in_its_sphere_in_HSE06": {"d": -0.002}, "isotropic_a_MHz": {"HSE06": -12.4, "DD-PBE0": -12.3, "r²SCAN": -13.9, "PBEsol": -12.0}, "axial_b_MHz": {"HSE06": -1.16, "DD-PBE0": -1.14, "r²SCAN": -1.33, "PBEsol": -1.46}, "principal_values_in_HSE06_MHz": [-14.7, -12.2, -10.3]}, {"nucleus": "¹³⁹La", "count": 2, "place_Å": "2.01 1.03 3.72", "from_the_nearest_atom_with_the_most_spin_Å": 2.8, "neighbours": "7 O at 2.34 to 2.80 Å", "spin_on_each_atom": {"HSE06": -0.004, "DD-PBE0": -0.004, "r²SCAN": -0.005, "PBEsol": -0.005}, "spin_in_its_sphere_in_HSE06": {"p": -0.001, "d": -0.002}, "isotropic_a_MHz": {"HSE06": -11.0, "DD-PBE0": -10.8, "r²SCAN": -11.8, "PBEsol": -8.18}, "axial_b_MHz": {"HSE06": -1.0, "DD-PBE0": -0.99, "r²SCAN": -1.18, "PBEsol": -0.58}, "principal_values_in_HSE06_MHz": [-13.0, -10.6, -9.46], "axis_of_b_in_HSE06": "0.68 -0.47 0.57"}, {"nucleus": "¹⁷O", "count": 2, "place_Å": "1.92 3.35 4.34", "from_the_nearest_atom_with_the_most_spin_Å": 2.96, "neighbours": "4 La at 2.37 to 2.44 Å", "spin_on_each_atom": {"HSE06": 0.018, "DD-PBE0": 0.019, "r²SCAN": 0.028, "PBEsol": 0.045}, "spin_in_its_sphere_in_HSE06": {"p": 0.017}, "isotropic_a_MHz": {"HSE06": -2.18, "DD-PBE0": -2.1, "r²SCAN": -3.82, "PBEsol": -2.2}, "core's_part_of_a_in_HSE06_MHz": 2.73, "axial_b_MHz": {"HSE06": -3.42, "DD-PBE0": -3.64, "r²SCAN": -5.0, "PBEsol": -7.15}, "principal_values_in_HSE06_MHz": [-9.02, 1.3, 1.19], "axis_of_b_in_HSE06": "0.52 0.53 0.67", "quadrupole_coupling_eQVzz/h_MHz": {"HSE06": -0.58, "DD-PBE0": -0.6, "r²SCAN": -0.71, "PBEsol": -1.01}, "η_in_HSE06": 0.18}, {"nucleus": "¹³⁹La", "count": 2, "place_Å": "1.96 3.35 6.78", "from_the_nearest_atom_with_the_most_spin_Å": 4.98, "neighbours": "7 O at 2.35 to 2.83 Å", "spin_on_each_atom": {"HSE06": 0.0, "DD-PBE0": 0.0, "r²SCAN": 0.0, "PBEsol": 0.001}, "isotropic_a_MHz": {"HSE06": 1.88, "DD-PBE0": 2.06, "r²SCAN": 2.66, "PBEsol": -0.74}, "axial_b_MHz": {"HSE06": 0.61, "DD-PBE0": 0.67, "r²SCAN": 1.28, "PBEsol": 3.3}, "principal_values_in_HSE06_MHz": [3.1, 1.33, 1.2], "axis_of_b_in_HSE06": "0.24 -0.17 0.95"}], "agreement_between_methods": {"about": "Each is against HSE06. The overlap is 1 − Σ|s − s′|/Σ(|s| + |s′|) over all atoms, and is 1 where their spins are the same. The counts and the mean are over the shells above that have a principal value of 5 MHz or more in HSE06, and the mean is of the changes' sizes, in the principal value whose axis lies nearest to that of HSE06's largest. DD-PBE0 has nearly HSE06's share of exact exchange in this host, so their agreement is little test.", "DD-PBE0": {"overlap_of_the_atoms'_spins": 0.99, "shells_with_the_same_sign_of_a": "6 of 6", "same_strongest_shell": true, "mean_change_in_the_largest_principal_value_percent": 3}, "r²SCAN": {"overlap_of_the_atoms'_spins": 0.92, "shells_with_the_same_sign_of_a": "5 of 6", "same_strongest_shell": true, "mean_change_in_the_largest_principal_value_percent": 21}, "PBEsol": {"overlap_of_the_atoms'_spins": 0.71, "shells_with_the_same_sign_of_a": "6 of 6", "same_strongest_shell": true, "mean_change_in_the_largest_principal_value_percent": 33}}, "host_crystal": {"space_group": "P-3m1", "primitive_cell_Å": ["3.9352 0.0000 0.0000", "-1.9676 3.4080 0.0000", "0.0000 0.0000 6.1270"], "supercell_matrix": [[2, 4, 0], [2, -2, 0], [-1, -2, -2]], "nearest_image_Å": 13.6}, "run_times": ["a rough start in PBEsol or PBEsol+U, an HSE06 relaxation, and the couplings in HSE06 and then in the three other methods, in VASP (120 atoms): 7,291 s on 16 vCPUs (Intel Xeon)."]}